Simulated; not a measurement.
{"formula": "CuSnF6", "space_group": "C2/c", "property": "Mössbauer parameters", "of": {"nucleus": "119Sn"}, "method": {"name": "r²SCAN", "program": "dft", "known_error": "In our tests its isomer shifts missed 27 measured ones by 0.12 mm/s on average, and its splittings were typically a quarter off, and too large for tin(II)."}, "notes": ["The parameters are for atoms at rest. Velocities are for the γ ray of 23.87 keV. They are calculated without the U, on the structure and in the magnetic order that r²SCAN+U gave. The splitting has the sign of eQVzz, for the excited level's tabulated quadrupole moment Q of −132 mb (Stone, IAEA, INDC(NDS)-0833, 2021).", "The hyperfine field rests on the calculated magnetic order, leaves out its orbital and dipolar parts, and isn't given as a value. At Sb in Pd₂MnSb it was 15% too large (Phys. Rev. C 13, OSTI 7362589).", "The isomer shift is against CaSnO₃ or SnO₂, from the density at the nucleus by a straight line that is fitted to the measured shifts of 27 sites. How well it ranks similar crystals hasn't been tested.", "Spin–orbit coupling is left out, which can move the gradients at and beside Sn. In our tests it moved some heavy elements' by next to nothing, and Bi's in Bi₂Se₃ by over half.", "The gradients are those of the magnetic state, whose order, uneven filling of the orbitals or slight distortion can give a site a gradient or an asymmetry that the structure's symmetry forbids.", "The remaining notes are on the crystal's structure and ground state.", "In our tests on five chlorides and bromides, the gap in r²SCAN with a U was up to 1.5 eV too narrow. We have tested no fluoride, whose gap may be several eV too narrow.", "r²SCAN+U can choose the wrong magnetic order, or give one to a crystal that really has none.", "With a U, an order of the d orbitals can distort a crystal far more than it really does."], "caution": "The crystal's structure or ground state is in some doubt; see the notes after the results.", "structure": {"cell": {"a": 4.976, "b": 8.679, "c": 9.46, "beta": 92.88}, "sites": [["Cu", "4e", 0, 0.339, 0.25], ["Sn", "4a", 0, 0, 0], ["F", "8f", 0.1496, 0.1644, 0.1223], ["F", "8f", 0.1882, 0.1573, 0.6254], ["F", "8f", 0.188, 0.4895, 0.119]], "relaxed_in": "r²SCAN+U (U = 3 eV on Cu)", "starting_structure": "a calculated one from the Alexandria database"}, "values": {"sites": {"Sn": {"isomer_shift_mm_per_s": -0.28, "quadrupole_splitting_mm_per_s": -0.64, "Vzz_1e21_V_per_m2": 7.6, "asymmetry": 0.35, "Vzz_axis": "towards a neighbouring F", "contact_hyperfine_field_T": null}}}, "ground_state": {"method": "r²SCAN+U", "program": "dft", "energy_above_hull_meV_per_atom": 7, "magnetic_order": "antiferromagnetic"}, "notes_on_the_results": {"notes": ["At Sn the calculation gives a contact hyperfine field of zero.", "By Löwdin's projections, Sn's valence shell holds 0.71 s and 1.19 p electrons, of which the p orbital along the axis of Vzz holds 0.39 electrons, and the two across it 0.40 each on average. These counts move charge from anions to cations, so they compare only between sites with like neighbours, and to about 0.03 electron. In our tests an imbalance of under 0.2 electron followed the gradient poorly. In a few test crystals an s electron was worth about +3.6 mm/s of shift, and a p electron −0.4.", "The remaining notes are on the crystal's structure and ground state.", "The crystal's relaxation began in space group P-31c with 16 atoms in the primitive cell, and didn't keep that symmetry.", "The crystal lies 7 meV per atom above another structure of this formula, one from the Materials Project in space group P-1.", "The electrons with a U may settle in several states, and this is the lowest that a search found in this cell."]}, "run_times": {"this_property": ["r²SCAN single point (16 atoms, 48 k-points, spin-polarised): 37 s on 4 vCPUs (AMD EPYC).", "r²SCAN single point, 2 runs (16 atoms, 180 k-points, spin-polarised): 33 to 37 s each on 16 vCPUs (AMD EPYC).", "r²SCAN single point with electric field gradients (16 atoms, 180 k-points, spin-polarised): 32 s on 16 vCPUs (AMD EPYC).", "Together these used 30 vCPU-minutes."]}}